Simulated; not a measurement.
{"formula": "BaMgRuP", "space_group": "P4/nmm", "property": "plasma frequency and Fermi velocity", "method": {"name": "r²SCAN+rVV10", "program": "The DFT code and BoltzTraP2 26.3.1", "known_error": "In our tests on 28 metals, its plasma frequencies missed the measured ones by 13% in the median and were mostly too high, most of all in the magnets Fe and FeSn, at 1.7 and 2.6 times the measured."}, "notes": ["BoltzTraP2 interpolated the bands from 243 irreducible k-points. The sums over the Fermi surface are at 300 K, without spin–orbit coupling. The plasma frequency is Drude's, unscreened. All electrons are taken to have one mean free path λ, which isn't calculated. Correlations that make electrons heavier are left out."], "values": {"plasma_frequency_eV": 3.76, "rms_fermi_velocity_1e5_m_per_s": 5.86, "resistivity_times_mean_free_path_1e-16_ohm_m2": 24.6, "lowest_plasma_frequency_eV": 1.26, "highest_plasma_frequency_eV": 4.52, "resistivity_times_mean_free_path_along_best_axis_1e-16_ohm_m2": 17.6, "resistivity_times_mean_free_path_along_worst_axis_1e-16_ohm_m2": 126}, "structure": {"origin_choice": 2, "cell": {"a": 4.064, "c": 12.579}, "sites": [["Ba", "2c", 0.25, 0.25, 0.2747], ["Mg", "2a", 0.75, 0.25, 0], ["Ru", "2b", 0.75, 0.25, 0.5], ["P", "2c", 0.25, 0.25, 0.5907]], "relaxed_in": "r²SCAN+rVV10", "starting_structure": "a calculated one from the Alexandria database"}, "ground_state": {"method": "r²SCAN+rVV10", "program": "dft", "energy_above_hull_meV_per_atom": 125, "magnetic_order": "none"}, "notes_on_the_results": {"notes": ["The plasma frequency is 4.52 eV in the ab plane and 1.26 along c, with a root mean square of 3.76. On their own k-mesh, these sums have 0.41 states per eV and atom at the Fermi level.", "The resistivity times λ is 17.6 × 10⁻¹⁶ Ω m² in the ab plane and 126 along c, with a harmonic mean of 24.6."]}, "run_times": {"this_property": ["r²SCAN+rVV10 single point with band energies (8 atoms, 200 k-points, bands at 50 k-points): 24 s on 4 vCPUs (Intel Xeon).", "r²SCAN+rVV10 single point with band energies, 4 runs (8 atoms, 200 k-points): from 5 s (bands at 110 k-points) to 12 s (bands at 320 k-points) on 16 vCPUs (AMD EPYC), summing to 39 s.", "BoltzTraP2, band interpolation and Boltzmann transport, 3 runs (8 atoms, 6 bands): from 5 s (50 irreducible k-points) to 7 s (243 irreducible k-points) on 4 vCPUs (AMD EPYC), summing to 18 s.", "Together these used 13 vCPU-minutes."]}}